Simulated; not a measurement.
{"formula": "Fe3Ga", "space_group": "I4/mmm", "property": "plasma frequency and Fermi velocity", "method": {"name": "r²SCAN", "program": "The DFT code and BoltzTraP2 26.3.1", "known_error": "In our tests on 28 metals, its plasma frequencies missed the measured ones by 13% in the median and were mostly too high, most of all in the magnets Fe and FeSn, at 1.7 and 2.6 times the measured."}, "notes": ["BoltzTraP2 interpolated the bands from 380 irreducible k-points. The sums over the Fermi surface are at 300 K, without spin–orbit coupling. The plasma frequency is Drude's, unscreened. All electrons are taken to have one mean free path λ, which isn't calculated. Correlations that make electrons heavier are left out.", "These are the figures of the magnetic order that is given, and can change much with that order.", "The remaining notes are on the crystal's structure and ground state.", "r²SCAN puts the magnetic metals Cr, Fe and Co too low in energy beside many of their compounds, so one that has been made can seem unstable, most of all where that element is among its competing phases.", "r²SCAN can give a metal moments that are too large, or that the real one lacks, and can choose the wrong order."], "values": {"plasma_frequency_eV": 6.23, "rms_fermi_velocity_1e5_m_per_s": 6.04, "resistivity_times_mean_free_path_1e-16_ohm_m2": 9.29, "lowest_plasma_frequency_eV": 6.13, "highest_plasma_frequency_eV": 6.43, "resistivity_times_mean_free_path_along_best_axis_1e-16_ohm_m2": 9.15, "resistivity_times_mean_free_path_along_worst_axis_1e-16_ohm_m2": 9.58, "spin_polarisation_of_current_percent": 74}, "structure": {"cell": {"a": 3.822, "c": 6.654}, "sites": [["Fe", "2a", 0, 0, 0], ["Fe", "4d", 0, 0.5, 0.25], ["Ga", "2b", 0, 0, 0.5]], "relaxed_in": "r²SCAN", "starting_structure": "a calculated one from the Open Quantum Materials Database"}, "ground_state": {"method": "r²SCAN", "program": "dft", "energy_above_hull_meV_per_atom": 40, "magnetic_order": "ferromagnetic"}, "notes_on_the_results": {"notes": ["The plasma frequency is 6.13 eV in the ab plane and 6.43 along c, with a root mean square of 6.23.", "The resistivity times λ is 9.15 × 10⁻¹⁶ Ω m² in the ab plane and 9.58 along c, with a harmonic mean of 9.29.", "The mean plasma frequency is 5.81 eV for the majority spin and 2.25 eV for the minority spin, which add in squares. In these sums the two spins have 0.17 and 0.32 states per eV and atom, with root-mean-square velocities of 9.48 and 2.72 × 10⁵ m/s. With one relaxation time, the current's spin polarisation is 74%, in favour of the majority spin.", "The remaining notes are on the crystal's structure and ground state.", "The crystal lies 40 meV per atom above another structure of this formula, a measured one (COD 1525358) in space group Pm-3m."]}, "run_times": {"this_property": ["r²SCAN single point with band energies, 3 runs (4 atoms, 4,500 k-points, spin-polarised): from 9 s (bands at 163 k-points) to 13 s (bands at 320 k-points) on 16 vCPUs (AMD EPYC), summing to 33 s.", "BoltzTraP2, band interpolation and Boltzmann transport, 2 runs (4 atoms): 12 s (6 bands, 163 irreducible k-points) and 15 s (7 bands, 380 irreducible k-points) on 4 vCPUs (AMD EPYC).", "Together these used 11 vCPU-minutes."]}}